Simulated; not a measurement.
{"formula": "C6H10AuCl", "space_group": "P4_1", "property": "spin–orbit splittings at the band edges", "method": {"name": "r²SCAN with spin–orbit coupling", "program": "dft", "known_error": "In our tests on 11 semiconductors with no atom heavier than tellurium, r²SCAN's split-off energies were typically 5% under the measured ones (in Carrier and Wei, arXiv:cond-mat/0403409), while its gaps are usually too narrow, and its spin splittings have had only one test against measurement (Sakano et al., arXiv:1205.3005)."}, "notes": ["The bands, and so the gap, were made self-consistent with spin–orbit coupling, with no atom moved.", "Coordinates of k are in the reciprocal axes of the conventional cell.", "The remaining notes are on the crystal's structure and ground state.", "In a crystal of molecules, the gap in r²SCAN+rVV10 was typically 35 to 45% narrower than by G₀W₀ in our tests.", "With spin–orbit coupling a gap in r²SCAN+rVV10 is usually too narrow, so it needn't be nearer the real one than the gap without."], "values": {"r²SCAN_gap_without_the_coupling_eV": 3.86, "r²SCAN_gap_with_the_coupling_eV": 3.58, "valence_top_at": "near k = (0.08, 0.08, 0)", "conduction_bottom_at": "near k = (0, 0, 0.33)", "valence_spin_splitting_meV": 10, "valence_spin_splitting_coefficient_α_eV_Å": 0.06, "conduction_spin_splitting_meV": 35, "conduction_spin_splitting_coefficient_α_eV_Å": 0.18}, "structure": {"cell": {"a": 8.27, "c": 10.984}, "sites": [["Au", "4a", 0.0865, 0.1106, -0.0025], ["C", "4a", 0.024, 0.6684, 0.7777], ["C", "4a", 0.0821, 0.236, 0.3132], ["C", "4a", 0.1271, 0.5304, 0.7483], ["C", "4a", 0.1696, 0.7688, 0.1145], ["C", "4a", 0.2671, 0.5125, 0.8382], ["C", "4a", 0.3031, 0.6575, 0.1616], ["H", "4a", 0.0518, 0.4218, 0.7509], ["H", "4a", 0.0872, 0.8003, 0.1888], ["H", "4a", 0.0958, 0.7083, 0.0451], ["H", "4a", 0.1712, 0.5445, 0.655], ["H", "4a", 0.2215, 0.4776, 0.9276], ["H", "4a", 0.2485, 0.5485, 0.1995], ["H", "4a", 0.2829, 0.3721, 0.4833], ["H", "4a", 0.3329, 0.6261, 0.847], ["H", "4a", 0.3499, 0.4188, 0.8066], ["H", "4a", 0.377, 0.386, 0.3389], ["Cl", "4a", 0.1191, 0.7217, 0.4393]], "relaxed_in": "r²SCAN+rVV10", "starting_structure": "a measured one from the Crystallography Open Database"}, "ground_state": {"method": "r²SCAN+rVV10", "program": "dft", "energy_above_hull_meV_per_atom": 158, "magnetic_order": "none"}, "notes_on_the_results": {"notes": ["Without the coupling, neither edge is a threefold level that lies clear of the other bands, so no split-off energy is given.", "Spins at the valence edge: the band's two branches lie 9.6 meV apart. The edge lies 0.090 Å⁻¹ from Γ, where time reversal makes them meet, and 3.5 meV higher than the band there. Near Γ they part by 2αk, with a linear coefficient α of 0.06 eV Å across [0 0 1] and under 0.05 along it. The spins mix Rashba's pattern with a radial one. Their component along any one axis makes up at most 47% of their squared length, with each direction of k weighted by its splitting squared. Rashba's pattern makes up 77% of the spins' squared length, with the same weights.", "Spins at the conduction edge: the band's two branches lie 35 meV apart. The edge lies 0.095 Å⁻¹ from Z, where time reversal makes them meet, and 7.1 meV lower than the band there. Near Z they part by 2αk, with a linear coefficient α of 0.18 eV Å along [0 0 1] and next to nothing across it. The spins keep mostly to one axis, along [0 0 1]. Their component along it makes up 100% of their squared length, with each direction of k weighted by its splitting squared. Rashba's pattern makes up 0% of the spins' squared length, with the same weights.", "The remaining notes are on the crystal's structure and ground state.", "Its volume ends 5% smaller than in the measured structure from which it began. The calculation leaves out thermal and zero-point expansion."]}, "run_times": {"this_property": ["r²SCAN single point, 2 runs (72 atoms): 8 s (3×3×3 k-mesh) and 15 s (64 k-points) on 16 vCPUs (AMD EPYC).", "r²SCAN single point with band energies, 3 runs (72 atoms, 3×3×3 k-mesh): from 10 s (bands at 8 k-points) to 16 s (bands at 29 k-points) on 16 vCPUs, summing to 40 s.", "r²SCAN+SOC single point with band energies (72 atoms, 3×3×3 k-mesh, with a search for the band edges over many further k-points): 5.4 min on 16 vCPUs (Intel Xeon).", "Together these used 1.7 vCPU-hours."]}}